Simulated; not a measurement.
{"material": "amorphous SiO₂/largely crystalline HfO₂ with an oxide layer of 75% La and 25% Tc", "family": "dipole layers between amorphous silica and largely crystalline hafnia", "design": {"dopant": "La", "codopant": "Tc", "share": 25}, "added_cations_1e14_per_cm2": {"La": 5.44, "Tc": 1.81}, "method": "Learned potentials made this structure. NEP89 quenched the two films, and PET-MAD relaxed them, and then, with every mass set to 25 u, melted the middle of the stack at 5000 K, held it at 3200 K for 4.5 ps, cooled it to 1400 K in 9 ps and then to 100 K, and relaxed it. r²SCAN at 500 eV (PAW, Γ point, dipole correction) then relaxed it for up to 12 steps, towards 0.12 eV/Å. Atoms tagged 0 stayed where the potentials put them, and those tagged 2 moved as one body. The undoped stacks' and crystalline oxides' values were calculated beforehand in the DFT code, with the same PAW files. A threshold shift is the vacuum step of a blank, which is the same stack with a layer of HfO₂, less this stack's. In trials with Tc alone, no chain of bonds joined the silica to the hafnia in 8 of 11 cells. The shift of such a cell is that of two separate faces with the oxide between them, and not of a bonded gate stack.", "check_against_measurements": "This method missed its check: for six elements, differences between mean shifts were 0.32 V off, where 0.25 was allowed and predicting no change gives 0.44. That supports a large change's direction, and not its size. The other quantities are unchecked. No measured shift was compared for Tc.", "limits": "There is no silicon channel, gate metal or fixed charge, and the layer was put at the interface by hand. The potentials have no explicit long-range electrostatics. PET-MAD's energies favour large dipoles more than r²SCAN's do, so it probably exaggerates differences between layers. The slab's free faces can set its gap. The melt's height is fixed by an assumed volume for each oxide, which the added thickness mostly repeats.", "note": "This is one small glass. Its step scatters from glass to glass by 0.6 to 1.2 V, depending on the layer, so only the mean of many is a prediction. A state's shares are as the DFT code divides it among the atoms, and another division would give other shares.", "zero_of_the_shifts": "The blank only adds HfO₂ to HfO₂, which should shift nothing, yet its vacuum step lies 0.26 ± 0.05 V from that of the stack with no layer, for an unknown cause. So the zero of these shifts is unsure by about that much, and those from the blank were mostly more negative than the measured ones.", "threshold_shift_of_all_cells_V": {"mean": -0.511, "standard_error": 0.071, "cells": 113, "mean_from_the_stack_with_no_layer": -0.247}, "r2SCAN": {"vacuum_step_hafnia_less_silica_eV": -1.249, "slab_gap_eV": 1.792, "highest_filled_state_shares": {"O": 0.93, "Si": 0.0, "Hf": 0.04, "La": 0.04, "Tc": 0.0}, "lowest_empty_state_shares": {"O": 0.5, "Si": 0.0, "Hf": 0.01, "La": 0.01, "Tc": 0.48}, "threshold_shift_V": 0.281, "largest_force_left_eV_per_angstrom": 0.111, "dopants": {"La": {"effective_coordination_number": 5.1, "oxygen_bond_angstrom": 2.41, "share_of_its_oxygens_on_Si": 0.56, "share_of_its_oxygens_on_Hf": 0.32}, "Tc": {"effective_coordination_number": 4.25, "oxygen_bond_angstrom": 1.752, "share_of_its_oxygens_on_Si": 0.0, "share_of_its_oxygens_on_Hf": 0.44}}, "Si_O_Si_bridges": 43, "oxygens_on_one_Si": 11, "O_O_bonds": 0}, "structure_from_the_learned_potentials": {"cell_angstrom": [10.5, 10.5, 30.0], "elements": "O O O Si O O Si O O Si Si Si O O Si Si O Si O Si O Si Si Si O O Si O Si O O O Si Si O O Si O O Si O O Si O O O O O O O O O O Si O Si Si O O Si O O O O O O O O Si O O O O Hf Hf O O O O O O O O Hf Hf O O Hf O O O Hf O O O O Hf Hf O O O O Hf O Hf O O O Hf O Hf Hf O O O O O Hf Hf Hf O O O Hf Hf O O Hf O Hf O O O Hf O Hf O O O O Hf O Hf O O O O La O O La O O La O O O Tc O O Tc La O O O O La La", "tags": "011011110011110001000010000011011101011110111101000011001110011110001010212112212221211212111111112222111222212212111221122122111222221121122211111111111111111111111111", "positions_angstrom": [[9.99, 1.163, 5.276], [5.269, 2.642, 12.456], [7.145, 5.614, 17.396], [6.334, 0.602, 7.066], [10.293, 8.169, 9.203], [7.827, 2.352, 12.42], [8.169, 3.761, 11.667], [0.808, 9.461, 11.177], [8.33, 4.993, 7.769], [7.31, 4.896, 9.033], [0.099, 1.595, 9.111], [4.369, 8.444, 9.828], [8.532, 9.442, 10.562], [0.496, 2.684, 10.216], [10.016, 8.405, 7.657], [2.273, 7.023, 6.886], [2.165, 5.665, 5.988], [6.536, 7.016, 11.278], [5.89, 4.426, 8.352], [10.462, 2.546, 6.065], [2.137, 4.033, 8.058], [7.879, 7.685, 5.843], [3.762, 5.985, 11.406], [8.198, 4.75, 6.152], [9.816, 9.944, 7.156], [5.176, 10.099, 6.514], [4.969, 8.501, 6.736], [7.59, 0.715, 6.048], [2.079, 4.663, 13.595], [7.123, 6.266, 9.937], [8.616, 7.689, 7.281], [5.293, 6.089, 11.929], [0.641, 3.927, 11.161], [9.977, 8.609, 10.736], [2.608, 6.528, 8.411], [7.838, 3.76, 10.076], [9.007, 10.452, 5.831], [1.678, 3.624, 12.365], [3.552, 4.854, 10.256], [7.839, 0.214, 9.805], [2.601, 0.696, 11.826], [3.49, 7.952, 6.292], [5.892, 6.509, 16.755], [7.477, 0.829, 15.141], [9.108, 1.154, 9.504], [2.96, 5.804, 12.788], [8.546, 9.016, 5.079], [9.73, 4.202, 11.904], [6.987, 0.029, 8.431], [0.841, 7.789, 6.936], [8.214, 6.169, 5.309], [1.482, 3.083, 5.705], [3.433, 7.378, 10.669], [6.416, 1.509, 12.143], [6.249, 7.796, 5.998], [5.566, 3.624, 6.954], [2.329, 5.151, 9.211], [5.891, 0.259, 13.018], [1.314, 0.544, 9.256], [2.477, 4.132, 6.473], [10.492, 2.224, 7.648], [6.685, 0.942, 10.666], [5.721, 8.381, 10.765], [3.382, 9.711, 9.862], [7.238, 7.566, 12.628], [5.664, 2.043, 7.266], [4.088, 3.887, 6.325], [4.992, 8.235, 8.325], [2.034, 10.363, 10.574], [6.736, 4.058, 5.905], [1.044, 5.187, 10.212], [9.41, 3.754, 5.722], [3.546, 0.552, 22.907], [9.122, 0.583, 20.806], [2.133, 5.808, 23.392], [6.369, 7.557, 15.616], [2.409, 9.319, 21.267], [8.754, 2.31, 24.871], [8.756, 9.306, 24.872], [2.374, 5.778, 21.278], [1.018, 0.559, 23.106], [6.269, 4.06, 23.107], [0.696, 9.309, 24.918], [6.474, 5.746, 19.417], [10.05, 0.558, 24.499], [10.183, 5.809, 21.071], [2.398, 7.544, 19.366], [2.134, 9.308, 23.392], [1.514, 6.058, 17.255], [8.755, 5.81, 24.874], [10.178, 7.548, 15.63], [9.105, 4.056, 20.802], [7.647, 9.354, 21.233], [1.328, 8.92, 17.333], [4.91, 5.904, 20.766], [5.257, 7.019, 18.178], [3.694, 7.528, 20.838], [6.386, 2.294, 19.631], [8.797, 7.553, 22.914], [3.504, 9.306, 24.865], [8.798, 0.554, 22.916], [0.696, 2.309, 24.92], [1.117, 9.3, 19.58], [4.926, 9.1, 20.625], [1.084, 5.843, 19.598], [6.27, 0.561, 23.106], [3.545, 4.056, 22.908], [1.017, 4.058, 23.104], [4.798, 7.558, 24.494], [7.65, 5.788, 21.193], [7.386, 9.309, 23.399], [2.132, 2.309, 23.391], [7.501, 7.63, 19.365], [5.944, 2.309, 24.92], [5.193, 0.664, 19.282], [7.672, 2.328, 21.278], [10.459, 0.504, 19.177], [4.797, 0.557, 24.492], [10.05, 4.058, 24.498], [1.189, 2.2, 19.314], [2.432, 2.312, 21.129], [1.019, 7.558, 23.106], [6.271, 7.56, 23.108], [3.803, 4.059, 20.768], [4.798, 4.058, 24.493], [5.944, 5.808, 24.921], [9.841, 7.414, 11.769], [6.517, 9.47, 19.418], [5.143, 3.964, 19.095], [7.384, 2.31, 23.398], [3.503, 2.306, 24.862], [3.504, 5.81, 24.863], [0.697, 5.807, 24.918], [10.05, 7.558, 24.498], [2.442, 0.478, 19.289], [8.99, 7.572, 20.779], [3.547, 7.554, 22.907], [4.938, 2.355, 21.094], [10.188, 9.296, 21.047], [8.795, 4.057, 22.916], [7.385, 5.809, 23.4], [5.944, 9.311, 24.92], [3.784, 0.575, 20.756], [10.35, 4.193, 19.051], [0.821, 5.306, 14.316], [6.431, 10.034, 17.327], [2.441, 7.74, 15.144], [3.355, 3.837, 17.024], [10.208, 2.349, 20.891], [7.726, 0.609, 19.375], [8.645, 3.86, 17.065], [7.717, 3.984, 19.299], [2.458, 4.194, 19.268], [5.94, 4.33, 14.168], [3.082, 3.757, 14.494], [8.044, 4.482, 15.065], [1.579, 2.526, 17.399], [6.182, 0.899, 16.198], [6.796, 2.165, 17.448], [7.453, 4.955, 12.435], [1.246, 7.53, 16.322], [3.615, 1.511, 13.634], [4.8, 10.452, 15.408], [5.083, 2.376, 15.634], [10.379, 7.542, 19.229], [4.89, 5.463, 15.987], [9.228, 6.222, 13.564], [5.547, 8.651, 13.865]]}, "structure_after_r2SCAN": {"cell_angstrom": [10.5, 10.5, 30.0], "elements": "O O O Si O O Si O O Si Si Si O O Si Si O Si O Si O Si Si Si O O Si O Si O O O Si Si O O Si O O Si O O Si O O O O O O O O O O Si O Si Si O O Si O O O O O O O O Si O O O O Hf Hf O O O O O O O O Hf Hf O O Hf O O O Hf O O O O Hf Hf O O O O Hf O Hf O O O Hf O Hf Hf O O O O O Hf Hf Hf O O O Hf Hf O O Hf O Hf O O O Hf O Hf O O O O Hf O Hf O O O O La O O La O O La O O O Tc O O Tc La O O O O La La", "tags": "011011110011110001000010000011011101011110111101000011001110011110001010212112212221211212111111112222111222212212111221122122111222221121122211111111111111111111111111", "positions_angstrom": [[9.99, 1.163, 5.276], [5.16, 2.852, 12.28], [7.419, 6.169, 17.138], [6.334, 0.602, 7.066], [10.299, 8.215, 9.199], [7.665, 2.663, 12.468], [8.177, 3.957, 11.624], [0.847, 9.54, 11.128], [8.33, 4.993, 7.769], [7.31, 4.896, 9.033], [0.141, 1.634, 9.12], [4.444, 8.483, 9.845], [8.542, 9.514, 10.585], [0.45, 2.698, 10.288], [10.016, 8.405, 7.657], [2.273, 7.023, 6.886], [2.165, 5.665, 5.988], [6.571, 6.862, 11.364], [5.89, 4.426, 8.352], [10.462, 2.546, 6.065], [2.137, 4.033, 8.058], [7.879, 7.685, 5.843], [3.673, 6.089, 11.39], [8.198, 4.75, 6.152], [9.816, 9.944, 7.156], [5.176, 10.099, 6.514], [4.969, 8.501, 6.736], [7.59, 0.715, 6.048], [2.015, 4.873, 13.564], [7.045, 6.273, 9.88], [8.616, 7.689, 7.281], [5.178, 6.104, 11.999], [0.611, 3.979, 11.183], [10.0, 8.705, 10.708], [2.608, 6.528, 8.411], [7.906, 3.781, 10.047], [9.007, 10.452, 5.831], [1.648, 3.723, 12.411], [3.496, 4.9, 10.292], [7.861, 0.267, 9.789], [2.592, 0.791, 11.844], [3.49, 7.952, 6.292], [6.154, 7.033, 16.496], [7.445, 1.358, 14.886], [9.157, 1.148, 9.464], [2.709, 6.057, 12.672], [8.546, 9.016, 5.079], [9.722, 4.31, 11.954], [6.987, 0.029, 8.431], [0.841, 7.789, 6.936], [8.214, 6.169, 5.309], [1.482, 3.083, 5.705], [3.42, 7.455, 10.607], [6.33, 1.73, 12.057], [6.249, 7.796, 5.998], [5.566, 3.624, 6.954], [2.302, 5.159, 9.205], [5.762, 0.506, 12.937], [1.411, 0.642, 9.25], [2.477, 4.132, 6.473], [10.492, 2.224, 7.648], [6.775, 1.094, 10.653], [5.754, 8.309, 10.818], [3.499, 9.8, 9.928], [7.184, 7.622, 12.69], [5.664, 2.043, 7.266], [4.088, 3.887, 6.325], [4.992, 8.235, 8.325], [2.105, 10.438, 10.57], [6.736, 4.058, 5.905], [0.992, 5.197, 10.176], [9.41, 3.754, 5.722], [3.813, 1.173, 22.669], [9.386, 1.207, 20.579], [2.4, 6.43, 23.154], [6.636, 8.2, 15.499], [2.661, 9.933, 21.024], [9.021, 2.931, 24.634], [9.023, 9.927, 24.635], [2.631, 6.406, 21.037], [1.285, 1.18, 22.869], [6.536, 4.681, 22.869], [0.964, 9.931, 24.681], [6.715, 6.324, 19.157], [10.317, 1.179, 24.261], [10.445, 6.436, 20.848], [2.64, 8.164, 19.125], [2.402, 9.929, 23.154], [1.833, 6.739, 16.966], [9.022, 6.431, 24.636], [10.686, 8.163, 15.171], [9.343, 4.684, 20.564], [7.919, 9.964, 21.008], [1.613, 9.569, 17.05], [5.164, 6.508, 20.521], [5.44, 7.455, 17.91], [3.946, 8.129, 20.602], [6.63, 2.889, 19.4], [9.065, 8.174, 22.676], [3.771, 9.927, 24.627], [9.065, 1.175, 22.678], [0.963, 2.93, 24.682], [1.365, 9.91, 19.353], [5.172, 9.708, 20.406], [1.322, 6.466, 19.375], [6.537, 1.182, 22.868], [3.812, 4.677, 22.671], [1.284, 4.68, 22.866], [5.065, 8.18, 24.256], [7.91, 6.388, 20.94], [7.653, 9.931, 23.162], [2.4, 2.931, 23.154], [7.716, 8.228, 19.135], [6.211, 2.93, 24.682], [5.437, 1.253, 19.023], [7.934, 2.949, 21.046], [10.704, 1.118, 18.948], [5.064, 1.179, 24.254], [10.317, 4.679, 24.26], [1.439, 2.805, 19.108], [2.691, 2.924, 20.897], [1.286, 8.179, 22.868], [6.538, 8.181, 22.871], [4.058, 4.667, 20.536], [5.065, 4.679, 24.255], [6.212, 6.429, 24.683], [9.857, 7.498, 11.72], [6.783, 10.073, 19.242], [5.38, 4.544, 18.863], [7.652, 2.931, 23.161], [3.77, 2.928, 24.624], [3.772, 6.431, 24.626], [0.965, 6.428, 24.68], [10.317, 8.179, 24.26], [2.692, 1.09, 19.056], [9.234, 8.182, 20.536], [3.814, 8.175, 22.669], [5.193, 2.948, 20.86], [10.445, 9.907, 20.81], [9.062, 4.678, 22.678], [7.652, 6.43, 23.163], [6.211, 9.932, 24.682], [4.037, 1.172, 20.517], [10.575, 4.849, 18.802], [0.769, 5.429, 14.364], [6.792, 10.514, 17.154], [2.966, 8.396, 14.934], [3.576, 4.423, 16.834], [10.463, 2.984, 20.645], [7.982, 1.221, 19.164], [8.908, 4.31, 16.839], [7.957, 4.558, 19.057], [2.685, 4.808, 19.056], [6.003, 4.521, 14.012], [3.185, 4.123, 14.396], [8.137, 4.822, 14.848], [1.782, 3.131, 17.193], [6.288, 1.34, 16.097], [7.029, 2.682, 17.218], [7.443, 5.288, 12.16], [1.662, 8.196, 16.023], [3.542, 1.8, 13.573], [4.922, 10.896, 15.398], [5.125, 2.83, 15.596], [10.612, 8.159, 18.983], [5.171, 6.032, 15.635], [9.259, 6.554, 13.604], [5.52, 8.861, 13.708]]}, "run_times": ["melt and quench of 2 cells with the learned potential PET-MAD, 64 runs (168 atoms): 2,134 to 11,784 s each on 4 vCPUs (AMD EPYC, Intel Xeon).", "r²SCAN relaxation, 128 runs (168 atoms): 155 to 1,141 s each on 16 vCPUs (AMD EPYC, Intel Xeon).", "HSE06 single point, 4 runs (168 atoms): 984 to 2,833 s each on 16 vCPUs (AMD EPYC, Intel Xeon)."]}